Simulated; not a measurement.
{"formula": "CsRbF3", "space_group": "Cm", "property": "refractive index and optical absorption", "method": {"name": "r²SCAN by independent particles, moved to HSE06's gap, without excitons, local fields, phonons or spin–orbit coupling", "program": "dft", "known_error": "We have no test on magnets, and in our tests on 54 other crystals with direct gaps over 1.2 eV, it missed the refractive index measured below the gap by 3% on average."}, "notes": ["The onsets share the error of HSE06's gap. We have no test on such magnets, and in our tests on 44 magnetic insulators of 3d metals HSE06 missed the measured gap by 0.7 eV on average.", "Coordinates of k are in the reciprocal axes of the conventional cell.", "The remaining notes are on the crystal's structure and ground state.", "Where the moments lie on non-metals, the gap in r²SCAN can be far narrower than a hybrid functional's.", "r²SCAN can choose the wrong magnetic order, or give one to a crystal that really has none."], "caution": "Some of these results are doubtful; see the notes after them.", "structure": {"cell": {"a": 7.84, "b": 4.091, "c": 7.984, "beta": 119.46}, "sites": [["Cs", "2a", 0, 0, 0], ["Rb", "2a", 0.4294, 0, 0.5372], ["F", "2a", 0.2045, 0, 0.7593], ["F", "2a", 0.6372, 0, 0.3385], ["F", "2a", 0.8195, 0, 0.2399]], "relaxed_in": "r²SCAN", "starting_structure": "a calculated one from the Alexandria database"}, "values": {"refractive_index_at_long_wavelengths": 1.53, "electronic_permittivity": 2.35, "refractive_index_at_589_nm": 1.57, "refractive_index_at_589_nm_by_polarisation": {"at 54° from b": 1.45, "at 36° from b": 1.45, "at 24° from a": 1.78}, "birefringence_at_long_wavelengths": 0.261, "birefringence_at_589_nm": 0.335, "abbe_number": 15, "onset_of_direct_absorption_at_1_per_μm_eV": 3.23, "onset_above_band_gap_eV": 0.0, "onset_of_direct_absorption_at_10_per_μm_eV": 3.36, "direct_absorption_at_589_nm_per_μm": 0, "efficiency_of_an_ideal_solar_cell_0.5_μm_thick_by_direct_absorption_percent": 2.4}, "ground_state": {"method": "r²SCAN", "program": "dft", "energy_above_hull_meV_per_atom": 27, "magnetic_order": "ferromagnetic", "kind_of_order_is_decided_in_this_method": false}, "notes_on_the_results": {"notes": ["Every transition is moved up by 1.75 eV, which makes the least direct gap 3.23 eV, as in HSE06. That is also its band gap.", "The transition across r²SCAN's least direct gap, at the zone-boundary point k = (1, 0, −1), is weak: its Kane energy 2|p|²/m is 0.02 eV, as a mean over polarisations. The first transition at that point whose mean Kane energy is 1 eV or more lies 1.94 eV higher.", "Some polarisation reaches 1 per μm at 3.23 eV, but from 6.08 to 8.43 eV none does, and only at 8.67 eV do they all. The first polarisation lies at 27° from c and the last at 55° from a, 88° apart. In between, the strongest absorption falls back to 0.00 per μm, at 3.93 eV.", "Up to 10 eV, the mean ε₂, smoothed by 0.1 eV, has peaks of 1.2 at 3.5 eV, 0.24 at 4.3 eV and 2.7 at 5.6 eV.", "The shift exceeds the gap that it corrects, so the strength of the absorption near the edge is uncertain. Where that absorption is strong, the index is uncertain too, even at long wavelengths. In a magnet one shift for all transitions is crude, and those within an ion's own shell, which colour many such crystals, are missing.", "A weaker band lies below the main absorption, and the onset at 1 per μm may be either's.", "The remaining notes are on the crystal's structure and ground state.", "The magnetic order is undecided, since the lowest states are too close to rank with confidence.", "The gap depends on the order: in r²SCAN and on the same k-points, another state, with opposed spins and no net moment, has a gap that is 0.09 eV wider."]}, "run_times": {"this_property": ["HSE06 single point with band energies (5 atoms, 75 k-points, bands at 9 k-points, spin-polarised): 30 s on 16 vCPUs (Intel Xeon).", "r²SCAN single point with independent-particle optics (5 atoms, 405 k-points, 42 bands, k·p interpolation between the k-points, spin-polarised): 35 s on 16 vCPUs (Intel Xeon).", "r²SCAN single point with independent-particle optics (5 atoms, 405 k-points, 1 k-point for the optics, 8 empty bands, spin-polarised): 42 s on 16 vCPUs (Intel Xeon).", "Together these used 29 vCPU-minutes."]}}